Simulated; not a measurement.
{"formula": "Cs8I3Br5", "space_group": "R-3m", "property": "orbital make-up of the electronic states", "method": {"name": "r²SCAN+rVV10, with Löwdin's projections of the states", "program": "our DFT code", "known_error": "In our tests on 61 crystals, our DFT code and VASP agreed within 0.05 eV on a centre and 1 point on a share nine times in ten, but another choice of orbitals often changes a share by 10 to 60% of itself, and typically moves a centre by 0.1 eV, or by 0.3 for an early metal's d and 0.7 for a metal's p."}, "notes": ["Our DFT code projects the states on free atoms' orbitals, made orthogonal by Löwdin's method, and our own script averages over energy, so counts and shares are approximate.", "A shell's centre is the mean energy of the middle 80% of its filled states, over all its element's atoms, and its marks are the means around their 10% and 90% points. Its count includes its share of the bonds, so a formally empty shell has one too.", "Energies are from the valence-band top, and states are counted down to −17 eV. A shell may have gaps between its marks, so its centre is a mean and needn't be a level. Weight in a distant band can pull a mark far out, and the centre too.", "The shares of the highest filled and the lowest empty state are means over any states that are degenerate with them. Those within 0.3 eV can differ, since a flatter band nearby can outweigh that state.", "The empty d shell of Cs isn't projected on, so the other atoms' shares take in part of that weight.", "These states are calculated without spin–orbit coupling, which would split Br 4p, Cs 5p and I 5p.", "The remaining notes are on the crystal's structure and ground state.", "The gap of a halide in r²SCAN+rVV10 is typically 25 to 35% too narrow, by our tests.", "With spin–orbit coupling a gap in r²SCAN+rVV10 is usually too narrow, so it needn't be nearer the real one than the gap without."], "caution": "Some of these results are doubtful; see the notes after them.", "values": {"filled_shells": {"Cs 5p": {"electrons_per_atom": 6.0, "centre_eV": -6.69, "lower_mark_eV": -6.8, "upper_mark_eV": -6.6}, "I 5p": {"electrons_per_atom": 5.8, "centre_eV": -0.21, "lower_mark_eV": -0.6, "upper_mark_eV": -0.1}, "Br 4p": {"electrons_per_atom": 5.8, "centre_eV": -0.69, "lower_mark_eV": -0.9, "upper_mark_eV": -0.4}}, "shares_within_0.3_eV_of_the_valence_band_top_percent": {"I 5p": 86, "Br 4p": 10, "the rest": 4}, "shares_within_0.3_eV_of_the_conduction_band_bottom_percent": {"Br 4p": 1, "I 5p": 1, "the rest": 98}, "shares_of_the_highest_filled_state_percent": {"I 5p": 91, "Br 4p": 7, "the rest": 2}, "shares_of_the_lowest_empty_state_percent": {"the rest": 100}}, "structure": {"cell": {"a": 10.455, "c": 25.61}, "sites": [["Cs", "6c", 0, 0, 0.2562], ["Cs", "18h", 0.1627, 0.8373, 0.5873], ["I", "9d", 0.5, 0, 0.5], ["Br", "3a", 0, 0, 0], ["Br", "3b", 0, 0, 0.5], ["Br", "9e", 0.5, 0, 0]], "relaxed_in": "r²SCAN+rVV10", "starting_structure": "a calculated one from the Alexandria database"}, "ground_state": {"method": "r²SCAN+rVV10", "program": "our DFT code", "energy_above_hull_meV_per_atom": 47, "magnetic_order": "none"}, "notes_on_the_results": {"notes": ["The highest energy at which Cs 5p holds most of the states is −6.54 eV, and the next band begins 5.45 eV above that.", "The rest of the states lies in shells that aren't named, such as most elements' outer s, or in no orbital, as between the atoms. At the conduction-band bottom it is so large that the named shells are a poor description. Most metals' empty p shells aren't projected on, so their neighbours' counts and shares take in part of that weight."]}, "run_times": {"this_property": ["Our DFT code, r²SCAN+rVV10 single point with density of states (16 atoms, 3×3×3 k-mesh, 7×7×7 k-mesh for the density of states): 47 s on 16 vCPUs (Intel Xeon)."]}}